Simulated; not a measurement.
{"material": "amorphous SiO₂/largely crystalline HfO₂ with an oxide layer of 50% Lu and 50% Nd", "family": "dipole layers between amorphous silica and largely crystalline hafnia", "design": {"dopant": "Lu", "codopant": "Nd", "share": 50}, "added_cations_1e14_per_cm2": {"Lu": 3.63, "Nd": 3.63}, "method": "Learned potentials made this structure. NEP89 quenched the two films, and PET-MAD relaxed them, and then, with every mass set to 25 u, melted the middle of the stack at 5000 K, held it at 3200 K for 4.5 ps, cooled it to 1400 K in 9 ps and then to 100 K, and relaxed it. r²SCAN in our DFT code at 500 eV (PAW, Γ point, dipole correction) then relaxed it for up to 12 steps, towards 0.12 eV/Å. Atoms tagged 0 stayed where the potentials put them, and those tagged 2 moved as one body. The undoped stacks' and crystalline oxides' values were calculated beforehand in our DFT code, with the same PAW files. A threshold shift is the vacuum step of a blank, which is the same stack with a layer of HfO₂, less this stack's. The learned potential is poor for open 4f shells, so it melted La in place of Nd, and only the DFT relaxation tells the two apart. There Nd is trivalent, with its 4f electrons held in the core, so their levels are left out of the gap.", "check_against_measurements": "This method missed its check: for six elements, differences between mean shifts were 0.32 V off, where 0.25 was allowed and predicting no change gives 0.44. That supports a large change's direction, and not its size. The other quantities are unchecked. No measured shift was compared for Lu. No measured shift was compared for Nd.", "limits": "There is no silicon channel, gate metal or fixed charge, and the layer was put at the interface by hand. The potentials have no explicit long-range electrostatics. PET-MAD's energies favour large dipoles more than r²SCAN's do, so it probably exaggerates differences between layers. The slab's free faces can set its gap. The melt's height is fixed by an assumed volume for each oxide, which the added thickness mostly repeats.", "note": "This is one small glass. Its step scatters from glass to glass by 0.6 to 1.2 V, depending on the layer, so only the mean of many is a prediction. A state's shares are as our DFT code divides it among the atoms, and another division would give other shares.", "caution": "Some of these results are doubtful; see the notes after them.", "zero_of_the_shifts": "The blank only adds HfO₂ to HfO₂, which should shift nothing, yet its vacuum step lies 0.26 ± 0.05 V from that of the stack with no layer, for an unknown cause. So the zero of these shifts is unsure by about that much, and those from the blank were mostly more negative than the measured ones.", "threshold_shift_of_all_cells_V": {"mean": -0.295, "standard_error": 0.064, "cells": 128, "mean_from_the_stack_with_no_layer": -0.03}, "r2SCAN": {"vacuum_step_hafnia_less_silica_eV": 0.63, "slab_gap_eV": 4.309, "highest_filled_state_shares": {"Si": 0.01, "O": 0.86, "Hf": 0.0, "Lu": 0.09, "Nd": 0.04}, "lowest_empty_state_shares": {"Si": 0.04, "O": 0.51, "Hf": 0.32, "Lu": 0.03, "Nd": 0.1}, "threshold_shift_V": -1.026, "largest_force_left_eV_per_angstrom": 0.086, "dopants": {"Lu": {"effective_coordination_number": 5.39, "oxygen_bond_angstrom": 2.214, "share_of_its_oxygens_on_Si": 0.39, "share_of_its_oxygens_on_Hf": 0.7}, "Nd": {"effective_coordination_number": 5.12, "oxygen_bond_angstrom": 2.388, "share_of_its_oxygens_on_Si": 0.5, "share_of_its_oxygens_on_Hf": 0.55}}, "Si_O_Si_bridges": 40, "oxygens_on_one_Si": 16, "O_O_bonds": 0}, "structure_from_the_learned_potentials": {"cell_angstrom": [10.5, 10.5, 30.0], "elements": "Si O O Si Si Si Si O O Si Si O Si O O O O O O Si O O Si O O O O Si O Si O Si O O O O O O Si O O O Si O Si O Si Si O Si O Si Si O O Si O O O O O O O Si O Si O O O O O O O O O O Hf O O O O O O Hf Hf O Hf Hf Hf Hf O Hf O O Hf Hf Hf O O O O O O Hf Hf O O O O O O O Hf O O Hf O O O O O Hf O Hf O O O O O O O Hf O Hf O Hf Hf O O O Hf O Hf Hf O Lu O Nd O O Lu O Lu O O O Nd O Nd O O O Lu Nd", "tags": "11100111110010101000110110011010100010101011100001110010100110110111010111121121121111111211121121112122112111212211122121112212122112112111221111111111111111111111", "positions_angstrom": [[9.312, 1.06, 13.815], [4.423, 4.395, 10.427], [2.41, 8.071, 13.14], [3.596, 3.694, 6.522], [5.059, 10.08, 8.342], [7.28, 4.185, 12.099], [6.205, 3.108, 18.982], [7.955, 1.683, 14.386], [0.097, 2.038, 14.148], [1.411, 7.033, 13.938], [6.963, 6.134, 8.11], [6.933, 4.547, 8.4], [0.011, 0.378, 11.238], [4.485, 0.013, 5.132], [6.823, 5.739, 11.844], [4.47, 0.942, 7.646], [0.168, 4.283, 11.309], [0.477, 1.61, 7.789], [4.698, 9.013, 7.194], [1.615, 8.083, 6.981], [3.078, 0.067, 12.086], [10.394, 5.907, 9.222], [4.222, 6.594, 6.475], [1.316, 7.808, 15.412], [7.871, 3.563, 10.717], [10.227, 4.294, 7.131], [6.672, 10.283, 8.509], [2.055, 9.692, 13.023], [3.95, 5.132, 12.761], [5.058, 1.201, 6.129], [8.353, 4.387, 13.289], [3.952, 9.093, 5.731], [10.078, 0.039, 9.702], [4.401, 7.62, 5.194], [2.312, 8.982, 5.772], [0.42, 6.954, 6.909], [4.698, 3.504, 14.719], [8.428, 6.353, 7.407], [4.324, 3.101, 9.485], [5.656, 6.439, 7.217], [9.195, 0.796, 12.164], [4.059, 3.789, 8.07], [4.483, 3.602, 13.153], [3.383, 1.945, 10.101], [7.198, 3.24, 9.284], [4.502, 2.638, 5.678], [7.608, 0.792, 7.61], [0.862, 3.185, 7.606], [8.03, 2.126, 8.481], [6.282, 7.042, 10.983], [0.664, 9.676, 12.129], [0.901, 4.943, 10.089], [9.959, 5.845, 7.648], [2.048, 3.235, 6.506], [6.914, 8.246, 11.827], [10.395, 0.1, 8.043], [6.873, 6.983, 9.479], [1.39, 3.783, 9.033], [3.802, 5.15, 5.874], [4.633, 9.795, 9.83], [1.112, 1.578, 11.301], [8.996, 0.065, 7.181], [1.887, 5.562, 14.532], [3.734, 5.625, 11.205], [0.916, 9.347, 7.782], [2.722, 1.555, 11.522], [5.81, 2.44, 9.591], [1.993, 10.317, 14.529], [6.688, 1.162, 6.294], [2.217, 5.785, 10.671], [2.917, 7.122, 7.39], [4.654, 6.936, 10.97], [5.142, 6.683, 18.802], [9.172, 2.217, 19.977], [2.962, 8.416, 18.528], [6.612, 0.238, 24.868], [5.123, 0.741, 17.854], [0.19, 5.973, 19.881], [8.542, 6.014, 23.228], [7.701, 7.049, 18.553], [5.609, 9.373, 18.358], [9.806, 3.974, 22.487], [2.046, 2.834, 16.662], [9.559, 4.162, 19.313], [6.285, 7.466, 17.006], [6.582, 5.742, 16.008], [1.959, 10.077, 19.316], [6.598, 5.955, 20.076], [0.055, 2.305, 21.551], [5.14, 5.815, 23.738], [9.02, 7.615, 21.131], [5.472, 2.158, 21.823], [4.946, 3.042, 17.924], [3.453, 9.406, 23.696], [4.656, 8.458, 19.935], [10.161, 5.928, 21.925], [7.479, 7.593, 22.522], [3.518, 10.044, 20.727], [9.594, 4.966, 17.583], [4.622, 0.074, 16.073], [6.525, 4.816, 24.712], [9.798, 1.727, 17.203], [0.245, 7.515, 22.992], [5.372, 9.857, 23.678], [9.35, 8.084, 19.142], [6.37, 8.023, 20.823], [7.286, 2.681, 22.778], [6.183, 5.956, 22.046], [0.793, 8.548, 20.141], [3.077, 4.962, 19.884], [1.864, 2.478, 22.613], [8.407, 5.154, 20.533], [2.617, 0.549, 22.44], [5.938, 7.885, 23.848], [7.008, 1.135, 17.075], [10.128, 8.93, 16.2], [3.743, 2.387, 20.729], [6.258, 0.27, 22.061], [4.498, 4.101, 22.715], [0.944, 3.417, 20.014], [3.386, 6.546, 24.24], [2.838, 4.059, 21.702], [0.261, 7.584, 17.768], [8.476, 0.885, 18.573], [8.421, 9.272, 23.139], [9.765, 0.806, 22.583], [10.039, 4.433, 15.31], [8.777, 2.402, 24.817], [5.743, 0.108, 13.25], [1.713, 5.64, 22.205], [4.333, 1.292, 23.264], [2.036, 6.647, 19.39], [7.589, 3.591, 18.318], [8.055, 0.93, 23.698], [9.059, 9.977, 20.011], [10.067, 9.362, 21.869], [8.179, 4.057, 23.913], [6.374, 1.566, 19.566], [3.244, 7.436, 21.122], [3.167, 0.931, 18.376], [2.336, 7.673, 22.996], [1.331, 9.604, 22.744], [0.383, 5.886, 16.417], [0.909, 1.463, 16.02], [9.575, 10.183, 14.687], [0.187, 4.314, 13.347], [9.346, 7.176, 15.67], [8.015, 3.668, 15.946], [1.189, 10.162, 17.104], [5.951, 3.306, 12.458], [2.755, 3.093, 18.74], [1.169, 0.726, 20.731], [6.559, 0.087, 15.092], [2.092, 5.614, 17.553], [5.878, 4.021, 20.255], [7.014, 8.534, 15.446], [8.009, 7.03, 13.855], [3.269, 2.637, 12.605], [3.987, 5.144, 16.082], [4.402, 7.444, 16.167], [8.859, 9.505, 17.611], [0.008, 6.65, 13.236], [3.056, 9.088, 16.21], [6.277, 0.049, 11.283]]}, "structure_after_r2SCAN": {"cell_angstrom": [10.5, 10.5, 30.0], "elements": "Si O O Si Si Si Si O O Si Si O Si O O O O O O Si O O Si O O O O Si O Si O Si O O O O O O Si O O O Si O Si O Si Si O Si O Si Si O O Si O O O O O O O Si O Si O O O O O O O O O O Hf O O O O O O Hf Hf O Hf Hf Hf Hf O Hf O O Hf Hf Hf O O O O O O Hf Hf O O O O O O O Hf O O Hf O O O O O Hf O Hf O O O O O O O Hf O Hf O Hf Hf O O O Hf O Hf Hf O Lu O Nd O O Lu O Lu O O O Nd O Nd O O O Lu Nd", "tags": "11100111110010101000110110011010100010101011100001110010100110110111010111121121121111111211121121112122112111212211122121112212122112112111221111111111111111111111", "positions_angstrom": [[8.911, 1.14, 13.665], [4.286, 4.398, 10.421], [2.073, 8.166, 13.158], [3.596, 3.694, 6.522], [5.059, 10.08, 8.342], [7.015, 4.237, 12.081], [5.529, 3.298, 18.82], [7.572, 1.811, 14.223], [-0.288, 2.08, 13.981], [1.041, 7.12, 13.894], [6.963, 6.134, 8.11], [6.933, 4.547, 8.4], [-0.209, 0.462, 11.184], [4.485, 0.013, 5.132], [6.582, 5.778, 11.753], [4.47, 0.942, 7.646], [0.057, 4.23, 11.274], [0.477, 1.61, 7.789], [4.698, 9.013, 7.194], [1.615, 8.083, 6.981], [2.782, 0.111, 12.113], [10.332, 5.889, 9.222], [4.222, 6.594, 6.475], [0.834, 7.88, 15.358], [7.721, 3.573, 10.765], [10.227, 4.294, 7.131], [6.672, 10.283, 8.509], [1.714, 9.778, 13.021], [3.78, 5.216, 12.738], [5.058, 1.201, 6.129], [8.014, 4.51, 13.319], [3.952, 9.093, 5.731], [9.961, 0.042, 9.649], [4.401, 7.62, 5.194], [2.312, 8.982, 5.772], [0.42, 6.954, 6.909], [4.402, 3.584, 14.725], [8.428, 6.353, 7.407], [4.243, 3.089, 9.504], [5.656, 6.439, 7.217], [8.877, 0.869, 11.991], [4.059, 3.789, 8.07], [4.238, 3.663, 13.152], [3.296, 1.931, 10.11], [7.148, 3.228, 9.287], [4.502, 2.638, 5.678], [7.608, 0.792, 7.61], [0.862, 3.185, 7.606], [8.03, 2.126, 8.481], [6.1, 7.096, 10.895], [0.35, 9.757, 12.104], [0.819, 4.914, 10.088], [9.959, 5.845, 7.648], [2.048, 3.235, 6.506], [6.67, 8.295, 11.796], [10.395, 0.1, 8.043], [6.824, 7.026, 9.448], [1.39, 3.783, 9.033], [3.802, 5.15, 5.874], [4.625, 9.794, 9.824], [0.92, 1.629, 11.206], [8.996, 0.065, 7.181], [1.55, 5.646, 14.457], [3.597, 5.652, 11.167], [0.916, 9.347, 7.782], [2.527, 1.593, 11.508], [5.749, 2.435, 9.582], [1.54, 10.413, 14.506], [6.688, 1.162, 6.294], [2.08, 5.806, 10.658], [2.917, 7.122, 7.39], [4.482, 6.966, 10.828], [4.503, 6.829, 18.614], [8.465, 2.396, 19.774], [2.3, 8.542, 18.396], [5.886, 0.415, 24.712], [4.47, 0.958, 17.622], [-0.526, 6.152, 19.729], [7.816, 6.192, 23.072], [7.056, 7.201, 18.401], [4.891, 9.609, 18.218], [9.08, 4.151, 22.33], [1.555, 2.976, 16.506], [8.849, 4.365, 19.153], [5.718, 7.52, 16.823], [6.178, 5.902, 15.734], [1.287, 10.243, 19.179], [5.89, 6.092, 19.93], [-0.672, 2.481, 21.386], [4.414, 5.992, 23.581], [8.305, 7.793, 20.977], [4.746, 2.349, 21.675], [4.248, 3.274, 17.781], [2.726, 9.583, 23.54], [3.982, 8.644, 19.765], [9.429, 6.103, 21.783], [6.752, 7.77, 22.365], [2.814, 10.198, 20.589], [8.901, 5.14, 17.406], [4.086, 0.171, 15.865], [5.798, 4.993, 24.555], [9.208, 1.886, 17.047], [-0.482, 7.692, 22.836], [4.646, 10.034, 23.521], [8.708, 8.218, 18.992], [5.676, 8.168, 20.647], [6.56, 2.858, 22.622], [5.468, 6.119, 21.89], [0.12, 8.71, 20.0], [2.406, 5.133, 19.788], [1.138, 2.655, 22.456], [7.706, 5.327, 20.397], [1.89, 0.726, 22.284], [5.212, 8.062, 23.692], [6.422, 1.376, 16.859], [9.601, 9.029, 16.074], [3.014, 2.555, 20.588], [5.531, 0.447, 21.904], [3.772, 4.278, 22.558], [0.232, 3.602, 19.867], [2.66, 6.723, 24.083], [2.104, 4.235, 21.583], [-0.332, 7.69, 17.657], [7.849, 1.018, 18.39], [7.695, 9.449, 22.983], [9.039, 0.983, 22.427], [9.731, 4.34, 15.313], [8.051, 2.579, 24.661], [5.414, 0.339, 13.04], [0.987, 5.818, 22.049], [3.606, 1.469, 23.108], [1.354, 6.806, 19.29], [6.858, 3.896, 18.137], [7.328, 1.107, 23.542], [8.399, 10.133, 19.839], [9.343, 9.532, 21.728], [7.452, 4.234, 23.756], [5.716, 1.738, 19.319], [2.554, 7.61, 20.973], [2.541, 1.075, 18.222], [1.61, 7.85, 22.839], [0.605, 9.782, 22.588], [-0.172, 5.96, 16.323], [0.388, 1.612, 15.91], [9.091, 10.249, 14.517], [-0.208, 4.463, 13.302], [8.86, 7.265, 15.504], [7.562, 3.716, 15.837], [0.583, 10.296, 16.997], [5.702, 3.37, 12.454], [2.079, 3.282, 18.638], [0.465, 0.912, 20.554], [6.052, 0.237, 14.938], [1.491, 5.659, 17.472], [5.2, 4.138, 20.145], [6.433, 8.659, 15.307], [7.381, 7.055, 13.881], [3.027, 2.722, 12.565], [3.378, 5.181, 15.998], [3.831, 7.462, 16.031], [8.271, 9.631, 17.423], [-0.337, 6.696, 13.172], [2.548, 9.153, 16.177], [6.272, 0.054, 11.197]]}, "notes_on_the_results": {"known_limit": "Where our DFT code holds a lanthanide's 4f shell in the core, it uses pslibrary's PAW files with an added f projector. That projector was set by agreement with VASP, so a repeat in VASP isn't wholly independent. "}, "run_times": ["melt and quench of 2 cells with the learned potential PET-MAD, 64 runs (164 atoms): 2,451 to 6,297 s each on 4 vCPUs (AMD EPYC, Intel Xeon).", "r²SCAN relaxation in our DFT code, 128 runs (164 atoms): 128 to 1,250 s each on 16 vCPUs (AMD EPYC, Intel Xeon).", "HSE06 single point in our DFT code, 4 runs (164 atoms): 422 to 1,020 s each on 16 vCPUs (AMD EPYC, Intel Xeon)."]}